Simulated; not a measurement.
{"formula": "IrZn4Ga", "space_group": "C2/c", "property": "electric field gradients and quadrupole couplings", "method": {"name": "r²SCAN", "program": "dft", "known_error": "These runs use's own PAW data, which differ from the ground state's."}, "notes": ["The gradients are for atoms at rest. Vzz is the tensor's principal value of largest size. A coupling is the size of eQVzz/h, for the isotope's tabulated quadrupole moment Q (Stone, IAEA, INDC(NDS)-0833, 2021). A site's number counts its element's sites in the structure's order.", "Spin–orbit coupling is left out, which can move the gradients at and beside Ir. In our tests it moved some heavy elements' by next to nothing, and Bi's in Bi₂Se₃ by over half."], "caution": "Some of these results are doubtful; see the notes after them.", "values": {"sites": {"Ir": {"Vzz_1e21_V_per_m2": 7.99, "asymmetry": 0.19, "Vzz_axis": "at 77° to its shortest bond (to Ga)", "isotope": "191Ir", "quadrupole_coupling_size_MHz": 158, "highest_NQR_line_MHz": 79.3}, "Zn1": {"Vzz_1e21_V_per_m2": 6.62, "asymmetry": 0.89, "isotope": "67Zn", "quadrupole_coupling_size_MHz": 19.5, "highest_NQR_line_MHz": 5.26}, "Zn2": {"Vzz_1e21_V_per_m2": -5.95, "asymmetry": 0.85, "isotope": "67Zn", "quadrupole_coupling_size_MHz": 17.6, "highest_NQR_line_MHz": 4.76}, "Ga": {"Vzz_1e21_V_per_m2": -16.1, "asymmetry": 0.3, "isotope": "69Ga", "quadrupole_coupling_size_MHz": 66.6, "highest_NQR_line_MHz": 33.8}}}, "structure": {"cell": {"a": 5.001, "b": 14.301, "c": 4.859, "beta": 92.99}, "sites": [["Ir", "4e", 0, 0.1396, 0.25], ["Zn", "8f", 0.2371, 0.0253, 0.6146], ["Zn", "8f", 0.2473, 0.198, 0.7588], ["Ga", "4e", 0, 0.6314, 0.25]], "relaxed_in": "r²SCAN", "starting_structure": "a calculated one from the Alexandria database"}, "ground_state": {"method": "r²SCAN", "program": "dft", "energy_above_hull_meV_per_atom": 100, "magnetic_order": "none"}, "notes_on_the_results": {"notes": ["By Löwdin's projections in the DFT code, Ir's d orbitals hold 8.47 electrons, and dxy + dx²−y² − (dxz + dyz)/2 − dz² is −0.09, with z along the axis of Vzz. These counts move charge from anions to cations, so they compare only between sites with like neighbours, and to about 0.03 electron. A positive imbalance makes Vzz more positive, but uneven p orbitals, which aren't counted, often outweigh it.", "The gradient at Ir is less sure than the known error says.", "At Zn1, Zn2 and Ga, a coarser mesh of k-points may change the gradient by up to a quarter, or by 0.04 × 10²¹ V/m² where it is small.", "Where the asymmetry is near 1, Vzz's sign and axis say little."]}, "run_times": {"this_property": ["r²SCAN single point with electric field gradients (12 atoms, 1,080 k-points): 54 s on 4 vCPUs (Intel Xeon).", "r²SCAN single point with electric field gradients on a coarser k-mesh as a check (12 atoms, 525 k-points): 25 s on 4 vCPUs (AMD EPYC).", "r²SCAN single point (12 atoms, 525 k-points): 36 s on 16 vCPUs (Intel Xeon).", "Together these used 15 vCPU-minutes."]}}